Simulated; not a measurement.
{"formula": "AlPS4", "space_group": "P222", "property": "Raman spectrum", "method": {"name": "harmonic modes at Γ, from force constants by displacements in r²SCAN+rVV10, and Born charges and Raman tensors by perturbation theory in r²SCAN, with Placzek's formula for a powder's areas at 532 nm and 300 K, off resonance", "program": "The DFT code, with our own scripts for the modes, their symmetries and their areas", "known_error": "In our tests on 40 insulators, half of 110 measured Raman lines were met within 1.4%, and nine in ten within 7%; the line of largest area was the one that is measured strongest in 8 of 10 crystals (whose spectra we took from memory), and no efficiency was set against a measured one."}, "notes": ["Strongest means of largest area. Widths aren't calculated, and a narrow line may stand taller.", "Only a few kinds of bond are examined in naming a mode's motion, so it may also stretch others.", "Polar modes are given at their transverse frequencies, with only the Raman area that is scattered within about 15 cm⁻¹ of those. Their longitudinal and oblique waves scatter at other frequencies, and are left out of the lines, the total and the shares.", "Stability away from Γ wasn't calculated.", "The remaining notes are on the crystal's structure and ground state.", "A real form can lie above another if it is made at high pressure or temperature. DFT can also misrank two forms, as r²SCAN puts rutile above anatase, and hcp Co above bcc.", "The gap in r²SCAN+rVV10 is typically 20 to 30% too narrow, by our tests."], "caution": "Some of these results are doubtful; see the notes after them.", "values": {"lines_allowed_by_symmetry": 33, "strongest_line_cm-1": 426, "strongest_line_percent_of_area": 43, "strongest_line_efficiency_1e-9_per_cm_per_sr": 610, "total_efficiency_1e-9_per_cm_per_sr": 1400, "lines": [{"frequency_cm-1": 36, "symmetry": "B3", "area_percent_of_strongest": null, "kinetic_energy_and_motion": "S 80%"}, {"frequency_cm-1": 48, "symmetry": "B2", "area_percent_of_strongest": null, "kinetic_energy_and_motion": "S 67%, Al 17%, P 16%"}, {"frequency_cm-1": 58, "symmetry": "B1", "area_percent_of_strongest": "<1", "kinetic_energy_and_motion": "S 65%, Al 18%, P 17%"}, {"frequency_cm-1": 82, "symmetry": "B2", "area_percent_of_strongest": "<1", "kinetic_energy_and_motion": "S 98%"}, {"frequency_cm-1": 84, "symmetry": "B3", "area_percent_of_strongest": 1, "kinetic_energy_and_motion": "S 85%"}, {"frequency_cm-1": 131, "symmetry": "B1", "area_percent_of_strongest": 2, "kinetic_energy_and_motion": "S 69%, Al 26%"}, {"frequency_cm-1": 135, "symmetry": "B3", "area_percent_of_strongest": "<1", "kinetic_energy_and_motion": "S 71%, Al 23%"}, {"frequency_cm-1": 142, "symmetry": "B1", "area_percent_of_strongest": "<1", "kinetic_energy_and_motion": "S 64%, Al 32%"}, {"frequency_cm-1": 142, "symmetry": "A", "area_percent_of_strongest": 14, "kinetic_energy_and_motion": "S 100%"}, {"frequency_cm-1": 144, "symmetry": "B2", "area_percent_of_strongest": 3, "kinetic_energy_and_motion": "S 69%, Al 27%"}, {"frequency_cm-1": 155, "symmetry": "A", "area_percent_of_strongest": 53, "kinetic_energy_and_motion": "S 100%"}, {"frequency_cm-1": 210, "symmetry": "B3", "area_percent_of_strongest": 16, "kinetic_energy_and_motion": "S 73%, P 20%"}, {"frequency_cm-1": 210, "symmetry": "B2", "area_percent_of_strongest": 2, "kinetic_energy_and_motion": "S 76%, P 21%"}, {"frequency_cm-1": 211, "symmetry": "B1", "area_percent_of_strongest": 6, "kinetic_energy_and_motion": "S 74%, P 20%"}, {"frequency_cm-1": 218, "symmetry": "B1", "area_percent_of_strongest": "<1", "kinetic_energy_and_motion": "S 74%, P 22%"}, {"frequency_cm-1": 341, "symmetry": "B3", "area_percent_of_strongest": 5, "kinetic_energy_and_motion": "S 72%, Al 16%"}, {"frequency_cm-1": 342, "symmetry": "B2", "area_percent_of_strongest": 3, "kinetic_energy_and_motion": "S 72%, Al 17%"}, {"frequency_cm-1": 351, "symmetry": "A", "area_percent_of_strongest": "<1", "kinetic_energy_and_motion": "S 100%"}, {"frequency_cm-1": 354, "symmetry": "A", "area_percent_of_strongest": 4, "kinetic_energy_and_motion": "S 100%"}, {"frequency_cm-1": 385, "symmetry": "B1", "area_percent_of_strongest": "<1", "kinetic_energy_and_motion": "S 52%, Al 40%"}, {"frequency_cm-1": 395, "symmetry": "B1", "area_percent_of_strongest": "<1", "kinetic_energy_and_motion": "S 51%, Al 39%"}, {"frequency_cm-1": 401, "symmetry": "B3", "area_percent_of_strongest": 2, "kinetic_energy_and_motion": "S 51%, Al 41%"}, {"frequency_cm-1": 402, "symmetry": "B2", "area_percent_of_strongest": "<1", "kinetic_energy_and_motion": "S 50%, Al 39%"}, {"frequency_cm-1": 426, "symmetry": "A", "area_percent_of_strongest": 100, "kinetic_energy_and_motion": "S 100%"}, {"frequency_cm-1": 427, "symmetry": "A", "area_percent_of_strongest": 12, "kinetic_energy_and_motion": "S 100%"}, {"frequency_cm-1": 450, "symmetry": "B2", "area_percent_of_strongest": "<1", "kinetic_energy_and_motion": "Al 44%, S 32%, P 24%"}, {"frequency_cm-1": 451, "symmetry": "B3", "area_percent_of_strongest": "<1", "kinetic_energy_and_motion": "Al 41%, S 32%, P 27%"}, {"frequency_cm-1": 559, "symmetry": "B1", "area_percent_of_strongest": "<1", "kinetic_energy_and_motion": "P 49%, S 41%; stretches P–S"}, {"frequency_cm-1": 573, "symmetry": "B2", "area_percent_of_strongest": "<1", "kinetic_energy_and_motion": "P 48%, S 40%; stretches P–S"}, {"frequency_cm-1": 578, "symmetry": "B1", "area_percent_of_strongest": "<1", "kinetic_energy_and_motion": "P 48%, S 40%; stretches P–S"}, {"frequency_cm-1": 579, "symmetry": "B3", "area_percent_of_strongest": 1, "kinetic_energy_and_motion": "P 49%, S 39%; stretches P–S"}, {"frequency_cm-1": 598, "symmetry": "B3", "area_percent_of_strongest": "<1", "kinetic_energy_and_motion": "P 46%, S 28%, Al 27%; stretches P–S"}, {"frequency_cm-1": 599, "symmetry": "B2", "area_percent_of_strongest": "<1", "kinetic_energy_and_motion": "P 49%, S 27%, Al 24%; stretches P–S"}], "optical_modes_by_where_symmetry_allows_them": {"Raman": "6A", "Raman and infrared": "9B1 + 9B2 + 9B3"}, "mean_electronic_permittivity": 3.81}, "structure": {"cell": {"a": 5.639, "b": 5.643, "c": 9.51}, "sites": [["Al", "1a", 0, 0, 0], ["Al", "1f", 0.5, 0, 0.5], ["P", "1b", 0.5, 0, 0], ["P", "1h", 0.5, 0.5, 0.5], ["S", "4u", 0.275, 0.2076, 0.8816], ["S", "4u", 0.2889, 0.2761, 0.3838]], "relaxed_in": "r²SCAN+rVV10", "starting_structure": "a measured one from the Crystallography Open Database"}, "ground_state": {"method": "r²SCAN+rVV10", "program": "dft", "energy_above_hull_meV_per_atom": 23, "magnetic_order": "none"}, "notes_on_the_results": {"notes": ["Its lines under 50 cm⁻¹ aren't counted among the strongest, in the shares or in the efficiencies. They lie close to the laser's own line, and their areas go nearly as the inverse square of an unsure frequency. As calculated, and in percent of the strongest line above 50 cm⁻¹, those areas are 8 at 36 and under 1 at 48 cm⁻¹.", "In the vibration at 426 cm⁻¹, with the largest move of an atom taken as 0.1 Å, the first-order changes of length include +0.05 to +0.09 Å for P–S (2.06 Å long) and +0.03 to +0.05 Å for Al–S (2.25 Å long).", "For the three strongest lines above 50 cm⁻¹, the sites with at least 15% of the kinetic energy are: S1 (79%) and S2 (21%) in the A line at 426 cm⁻¹; S2 (81%) and S1 (19%) in the A line at 155 cm⁻¹; S2 (73%) and P2 (20%) in the B3 line at 210 cm⁻¹. An element's sites are numbered in the structure's order.", "The remaining notes are on the crystal's structure and ground state.", "Its volume ends 5% larger than in the measured structure from which it began, which is beyond the usual error.", "The crystal lies 23 meV per atom above another structure of this formula, one built by analogy with a form of GaPS₄, in space group P2_1/c."]}, "run_times": {"this_property": ["r²SCAN+rVV10 finite-difference Γ-point phonons with their ground state (12 atoms, 36 k-points): 50 s on 16 vCPUs (AMD EPYC).", "r²SCAN DFPT permittivity and Born charges with their ground state (12 atoms, 36 k-points, further k-points of its own for the field's response): 18 s on 16 vCPUs (AMD EPYC).", "r²SCAN DFPT Raman tensors and χ⁽²⁾ with their ground state (12 atoms, 18 k-points, 48-point k-mesh for the density and further k-points of its own for the field's response): 42 s on 16 vCPUs (AMD EPYC).", "Together these used 29 vCPU-minutes."]}}